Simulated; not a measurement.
{"formula": "Y4Rh9Si5", "space_group": "R-3m", "property": "optical response and colour of a metal", "method": {"name": "r²SCAN", "program": "dft", "known_error": "In our tests on 21 metals, its reflectance near 633 nm missed the measured one by 4 percentage points in the median, but by 19 to 28 in copper, TiN and AuAl₂, and in an earlier test by 38 in VN."}, "notes": ["The spectrum is that of independent particles, without local fields or spin–orbit coupling. The free electrons' damping isn't calculated, but taken as 0.1 eV. The transitions between bands are smeared by 0.1 eV, and their lifetimes, which would smooth peaks and dips, are left out.", "A reflectance is a flat surface's at normal incidence, and the colour is that of its mirror reflection in daylight. They and ε are means over polarisations. The film is free-standing and has that mean ε, and the sunlight is AM1.5G. The sphere is far smaller than the wavelength, and a value for a range is a mean over photon energy.", "The lowest plasmon is taken as the first energy at which ε₁ rises through zero with an ε₂ under 2, or under 5 if that zero is sharp. The strongest peak of energy loss can lie far higher. Over 8 eV ε₁ often grazes zero, so the plasmon can be many eV wide, and another zero could have counted. Its energy hasn't been tested against measurement."], "structure": {"cell": {"a": 5.507, "c": 33.471}, "sites": [["Y", "6c", 0, 0, 0.3512], ["Y", "6c", 0, 0, 0.4489], ["Rh", "9d", 0.5, 0, 0.5], ["Rh", "18h", 0.1663, 0.8337, 0.9414], ["Si", "3a", 0, 0, 0], ["Si", "6c", 0, 0, 0.1118], ["Si", "6c", 0, 0, 0.2216]], "relaxed_in": "r²SCAN", "starting_structure": "a calculated one from the Materials Project"}, "values": {"unscreened_plasma_energy_of_free_electrons_eV": 3.29, "least_unscreened_plasma_energy_over_polarisations_eV": 2.31, "polarisation_of_plasmon_and_onset": "along c", "lowest_plasmon_eV": 18.63, "interband_onset_eV": null, "reflectance_percent": {"450 nm": 49, "550 nm": 64, "633 nm": 63, "650 nm": 63}, "permittivity_at_633_nm": {"ε1": -2.4, "ε2": 21}, "interband_ε2": {"0.5 eV": 107, "0.75 eV": 55, "1 eV": 34, "1.25 eV": 26, "1.5 eV": 24, "2 eV": 21, "3 eV": 9.6, "5 eV": 7.9}, "plasmonic_quality_−ε1/ε2_at_633_nm": 0.11, "colour_CIELAB": {"L*": 83, "a*": -4, "b*": 12, "C*": 13}, "sunlight_absorbed_by_an_opaque_piece_percent": 39, "daylight_through_a_10_nm_film_percent": 24, "width_of_hyperbolic_range_eV": 0.0, "absorption_of_a_small_sphere_in_water_um2_per_um3": {"400 to 700 nm": 20, "700 to 1350 nm": 3.5}, "mean_interband_ε2_from_800_to_2500_nm": 45}, "ground_state": {"method": "r²SCAN", "program": "dft", "energy_above_hull_meV_per_atom": 27, "magnetic_order": "none"}, "notes_on_the_results": {"notes": ["The free electrons' plasma energy is 3.29 eV (2.3 across c and 4.7 along c). The plasmon is given for light polarised along c, where the crystal conducts best. That polarisation's ε₁ first rises through zero at 3.26 eV, but with an ε₂ of 8.4 that is too damped to count as a plasmon. The lowest zero that is sharp, or has little loss, is the plasmon at 18.63 eV.", "For light polarised along c, the ε₂ of the transitions between bands is already over 1 at 0.3 eV, the lowest energy that is looked at, so no onset is given. A clear window, in which it stays under 1 just above the plasmon, is looked for only where the plasmon lies under 5 eV.", "At 633 nm, by axis, ε is 4.3 + 26i across c and −16 + 11i along c. Depending on the polarisation, it reflects 55% across c and 77% along c, a contrast of 21 points by the unrounded values.", "The absorption of a small sphere of it in water has no strong, clear peak between 0.5 and 5 eV, but rises to 50 μm² per μm³ by 5 eV. The sphere's plasmon needs ε₁ near −3.5 and a small ε₂.", "From 4.44 eV to 7.57 eV, ε₁ is negative for one polarisation and positive for another, and that is the widest of several such stretches. But to count as hyperbolic it has to be larger in size than ε₂ in both, and no such range is 0.05 eV wide. Within that stretch it comes nearest at 5.14 eV, where ε is 1.5 + 7.0i across c and −1.8 + 8.3i along c."]}, "run_times": {"this_property": ["r²SCAN single point with independent-particle optics (18 atoms, 256 k-points, 153 empty bands): 51 min on 4 vCPUs (AMD EPYC)."]}}